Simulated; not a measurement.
{"formula": "PrRu3B2", "space_group": "P6/mmm", "property": "Bader charges", "method": {"name": "r²SCAN, with Bader's analysis of the density", "program": "our DFT code", "known_error": "In our tests on ten compounds of lanthanides with 4f in the core, our DFT code's charge on the lanthanide was 0.03 to 0.08 e higher than VASP's, and no other element's differed by more."}, "notes": ["A Bader charge is not an oxidation state: in a salt it's usually smaller, and in an alloy it also counts how the atoms share the space.", "Our own script averages the atoms' charges, and gives any maximum of the density on a bond between two like atoms of a non-metal or metalloid to those atoms.", "Electrons between the atoms, as in an electride, count as an atom's unless the density has a maximum there.", "The remaining notes are on the crystal's structure and ground state.", "Pr is calculated as trivalent, with its 4f electrons held in the core, so their moment and levels are left out. Its PAW file is pslibrary's, regenerated with an added f projector that was set by agreement with VASP."], "values": {"mean_charges_e": {"Pr": 1.47, "Ru": -0.27, "B": -0.32}, "mean_basin_volumes_Å3": {"Pr": 17.4, "Ru": 15.7, "B": 8.2}}, "structure": {"cell": {"a": 5.555, "c": 3.034}, "sites": [["Pr", "1a", 0, 0, 0], ["Ru", "3g", 0.5, 0, 0.5], ["B", "2c", "1/3", "2/3", 0]], "relaxed_in": "r²SCAN", "starting_structure": "a measured one from the Crystallography Open Database"}, "ground_state": {"method": "r²SCAN", "program": "our DFT code", "energy_above_hull_meV_per_atom": 52, "magnetic_order_without_4f_moments": "none"}, "run_times": {"this_property": ["Our DFT code, r²SCAN single point with Bader charges (6 atoms, 1,296 k-points): 25 s on 4 vCPUs (AMD EPYC)."]}}